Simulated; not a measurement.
{"material": "amorphous Sc₀.₇La₀.₃O₁.₅ on GaN", "family": "amorphous insulators on GaN and silicon carbide", "design": {"channel": "GaN", "host": "Sc", "guest": "La", "share": 0.3, "nitrogen": 0}, "what": "one periodic stack of amorphous Sc₀.₇La₀.₃O₁.₅ and GaN(0001), with two interfaces", "formula": "Ga120La12Sc28H18N120O69", "method": "Quenched from the melt with the learned potential PET-MAD, and partly relaxed in r²SCAN with the channel's inner planes held. The barriers use this stack's line-up, HSE06 edges for the channel, and dielectric-dependent PBE0 edges for the vibrating glass. The channel is two mirrored halves, whose backs are capped with hydrogen and face each other across a gap.", "check_against_measurements": {"summary": "Barriers for holes were compared with 18 photoemission values from three groups, mostly of simple oxides on GaN. A change of insulator within one group's values was 0.63 eV off, against 1.03 eV for predicting no change, but among the metal oxides alone it was hardly better than predicting no change. Barriers for electrons failed the same check (1.6 eV off, no better than no change), and oxynitrides, the interface's own dipole and the other properties are unchecked.", "properties": {"barrier for holes": {"bar": "missed, with an error in a change of 0.63 eV, where 0.5 was allowed and predicting no change gives 1.03", "least_change_taken_as_resolved": "0.65 eV"}}, "failed": {"barrier for electrons": "an error in a change of 1.63 eV, against a bar of 0.50 and 1.60 for predicting no change"}}, "known_limit": "Against 12 measured cases on GaN and SiC, ten of this method's conduction edges were within about 0.8 eV, as often high as low. MgO's was about 3 eV too low, and that of an oxide of Al and Ti 1.5 eV too high. So a change in the barrier for electrons between insulators was no better than predicting none.", "caveats": ["By our own rule, a cell is partly crystallised if its cations' strongest Bragg peak is over half a perfect crystal's. Glassy ones have 0.15 to 0.4 of it, and some lie between.", "The hybrid's gaps of these glasses can miss those of real films by about 2 eV either way. Silica's is 9.9 eV against a measured 8.9 (Afanas'ev and Stesmans, 2000), and MgO's barriers on GaN are 2.3 eV for holes and 0.1 for electrons, against a measured 1.2 and 2.8 (Supardan and colleagues, 2019)."], "quench_ps": 13.8, "partly_crystallised": false, "strongest_bragg_peak_of_the_cations": 0.209, "barriers_ev": {"electrons": 1.867, "holes": 0.717}, "r2scan_gap_at_one_k_point_ev": 2.159, "largest_force_left_ev_angstrom": 0.093, "structure_from_learned_potential": {"lattice_angstrom": [[9.567, 5.524, 0.0], [-9.567, 5.524, 0.0], [0.0, 0.0, 45.102]], "sites_fractional": [["Ga", 0.0018, 0.4993, 0.6203], ["Ga", 0.1662, 0.8334, 0.6203], ["Ga", 0.0001, 0.997, 0.6223], ["Ga", 0.1665, 0.3307, 0.6218], ["Ga", 0.3386, 0.6665, 0.6209], ["Ga", 0.3312, 0.1646, 0.6215], ["Ga", 0.4998, 0.4981, 0.6214], ["Ga", 0.6685, 0.833, 0.6223], ["Ga", 0.5029, 0.9976, 0.6221], ["Ga", 0.6671, 0.3321, 0.6221], ["Ga", 0.834, 0.6631, 0.6257], ["Ga", 0.834, 0.1655, 0.6222], ["N", 0.1706, 0.6675, 0.6075], ["N", 0.3359, 0.9996, 0.6079], ["N", 0.1656, 0.1635, 0.6073], ["N", 0.3331, 0.4974, 0.6076], ["N", 0.5027, 0.8331, 0.6072], ["N", 0.4996, 0.3314, 0.608], ["N", 0.6686, 0.6654, 0.6089], ["N", 0.8347, 0.9994, 0.6082], ["N", 0.6686, 0.1666, 0.6079], ["N", 0.8334, 0.4986, 0.6082], ["N", 0.9963, 0.8289, 0.6083], ["N", 0.0002, 0.3311, 0.6077], ["Ga", 0.1674, 0.6668, 0.5642], ["Ga", 0.3341, 0.0002, 0.5645], ["Ga", 0.1663, 0.166, 0.5644], ["Ga", 0.3332, 0.4995, 0.5643], ["Ga", 0.5007, 0.8336, 0.5643], ["Ga", 0.5, 0.3331, 0.5645], ["Ga", 0.6677, 0.6667, 0.5652], ["Ga", 0.8336, 0.9999, 0.5647], ["Ga", 0.6672, 0.1669, 0.5646], ["Ga", 0.833, 0.5004, 0.5649], ["Ga", 0.9984, 0.8322, 0.5649], ["Ga", 0.9999, 0.3326, 0.5644], ["N", 0.0, 0.5, 0.5503], ["N", 0.1667, 0.8333, 0.5503], ["N", 0.0, 0.0, 0.5503], ["N", 0.1667, 0.3333, 0.5503], ["N", 0.3333, 0.6667, 0.5503], ["N", 0.3333, 0.1667, 0.5503], ["N", 0.5, 0.5, 0.5503], ["N", 0.6667, 0.8333, 0.5503], ["N", 0.5, 0.0, 0.5503], ["N", 0.6667, 0.3333, 0.5503], ["N", 0.8333, 0.6667, 0.5503], ["N", 0.8333, 0.1667, 0.5503], ["Ga", 0.0, 0.5, 0.5069], ["Ga", 0.1667, 0.8333, 0.5069], ["Ga", 0.0, 0.0, 0.5069], ["Ga", 0.1667, 0.3333, 0.5069], ["Ga", 0.3333, 0.6667, 0.5069], ["Ga", 0.3333, 0.1667, 0.5069], ["Ga", 0.5, 0.5, 0.5069], ["Ga", 0.6667, 0.8333, 0.5069], ["Ga", 0.5, 0.0, 0.5069], ["Ga", 0.6667, 0.3333, 0.5069], ["Ga", 0.8333, 0.6667, 0.5069], ["Ga", 0.8333, 0.1667, 0.5069], ["N", 0.1667, 0.6667, 0.4927], ["N", 0.3333, 1.0, 0.4927], ["N", 0.1667, 0.1667, 0.4927], ["N", 0.3333, 0.5, 0.4927], ["N", 0.5, 0.8333, 0.4927], ["N", 0.5, 0.3333, 0.4927], ["N", 0.6667, 0.6667, 0.4927], ["N", 0.8333, 1.0, 0.4927], ["N", 0.6667, 0.1667, 0.4927], ["N", 0.8333, 0.5, 0.4927], ["N", 0.0, 0.8333, 0.4927], ["N", 1.0, 0.3333, 0.4927], ["Ga", 0.1667, 0.6667, 0.4493], ["Ga", 0.3333, 1.0, 0.4493], ["Ga", 0.1667, 0.1667, 0.4493], ["Ga", 0.3333, 0.5, 0.4493], ["Ga", 0.5, 0.8333, 0.4493], ["Ga", 0.5, 0.3333, 0.4493], ["Ga", 0.6667, 0.6667, 0.4493], ["Ga", 0.8333, 1.0, 0.4493], ["Ga", 0.6667, 0.1667, 0.4493], ["Ga", 0.8333, 0.5, 0.4493], ["Ga", 0.0, 0.8333, 0.4493], ["Ga", 1.0, 0.3333, 0.4493], ["N", 0.0, 0.5, 0.4352], ["N", 0.1667, 0.8333, 0.4352], ["N", 0.0, 0.0, 0.4352], ["N", 0.1667, 0.3333, 0.4352], ["N", 0.3333, 0.6667, 0.4352], ["N", 0.3333, 0.1667, 0.4352], ["N", 0.5, 0.5, 0.4352], ["N", 0.6667, 0.8333, 0.4352], ["N", 0.5, 0.0, 0.4352], ["N", 0.6667, 0.3333, 0.4352], ["N", 0.8333, 0.6667, 0.4352], ["N", 0.8333, 0.1667, 0.4352], ["Ga", 0.0, 0.5, 0.3918], ["Ga", 0.1667, 0.8333, 0.3918], ["Ga", 0.0, 0.0, 0.3918], ["Ga", 0.1667, 0.3333, 0.3918], ["Ga", 0.3333, 0.6667, 0.3918], ["Ga", 0.3333, 0.1667, 0.3918], ["Ga", 0.5, 0.5, 0.3918], ["Ga", 0.6667, 0.8333, 0.3918], ["Ga", 0.5, 0.0, 0.3918], ["Ga", 0.6667, 0.3333, 0.3918], ["Ga", 0.8333, 0.6667, 0.3918], ["Ga", 0.8333, 0.1667, 0.3918], ["N", 0.1667, 0.6667, 0.3776], ["N", 0.3333, 1.0, 0.3776], ["N", 0.1667, 0.1667, 0.3776], ["N", 0.3333, 0.5, 0.3776], ["N", 0.5, 0.8333, 0.3776], ["N", 0.5, 0.3333, 0.3776], ["N", 0.6667, 0.6667, 0.3776], ["N", 0.8333, 1.0, 0.3776], ["N", 0.6667, 0.1667, 0.3776], ["N", 0.8333, 0.5, 0.3776], ["N", 0.0, 0.8333, 0.3776], ["N", 1.0, 0.3333, 0.3776], ["H", 0.3333, 1.0, 0.355], ["H", 0.1667, 0.1667, 0.355], ["H", 0.3333, 0.5, 0.355], ["H", 0.5, 0.8333, 0.355], ["H", 0.6667, 0.6667, 0.355], ["H", 0.6667, 0.1667, 0.355], ["H", 0.8333, 0.5, 0.355], ["H", 0.0, 0.8333, 0.355], ["H", 1.0, 0.3333, 0.355], ["Ga", 0.0019, 0.4995, 0.9987], ["Ga", 0.1698, 0.836, 0.0086], ["Ga", 0.9981, 0.0044, 0.0002], ["Ga", 0.1681, 0.3321, 0.9978], ["Ga", 0.339, 0.6666, 0.0], ["Ga", 0.3307, 0.1685, 0.9995], ["Ga", 0.5045, 0.5032, 0.0007], ["Ga", 0.6691, 0.837, 0.9988], ["Ga", 0.4975, 0.9968, 0.9982], ["Ga", 0.6644, 0.3331, 0.0091], ["Ga", 0.8367, 0.6709, 0.9981], ["Ga", 0.8344, 0.1695, 0.9978], ["N", 0.1683, 0.6668, 0.0141], ["N", 0.3354, 0.0049, 0.0147], ["N", 0.1656, 0.1676, 0.0146], ["N", 0.3346, 0.4974, 0.0142], ["N", 0.5022, 0.8337, 0.0143], ["N", 0.4974, 0.332, 0.0156], ["N", 0.6727, 0.672, 0.0142], ["N", 0.8317, 0.0034, 0.0143], ["N", 0.6648, 0.1649, 0.0138], ["N", 0.8349, 0.5021, 0.0134], ["N", 0.0017, 0.8368, 0.0142], ["N", 0.0011, 0.3341, 0.0134], ["Ga", 0.1673, 0.6647, 0.0583], ["Ga", 0.3361, 0.0031, 0.0584], ["Ga", 0.1662, 0.1673, 0.0574], ["Ga", 0.3329, 0.4988, 0.0573], ["Ga", 0.5009, 0.8331, 0.0572], ["Ga", 0.4975, 0.3333, 0.0589], ["Ga", 0.6675, 0.6681, 0.0572], ["Ga", 0.8325, 0.0002, 0.0572], ["Ga", 0.667, 0.1639, 0.058], ["Ga", 0.836, 0.5028, 0.0581], ["Ga", 0.9983, 0.8343, 0.0583], ["Ga", 0.0004, 0.3325, 0.0567], ["N", 0.0, 0.5, 0.0718], ["N", 0.1667, 0.8333, 0.0718], ["N", 0.0, 0.0, 0.0718], ["N", 0.1667, 0.3333, 0.0718], ["N", 0.3333, 0.6667, 0.0718], ["N", 0.3333, 0.1667, 0.0718], ["N", 0.5, 0.5, 0.0718], ["N", 0.6667, 0.8333, 0.0718], ["N", 0.5, 0.0, 0.0718], ["N", 0.6667, 0.3333, 0.0718], ["N", 0.8333, 0.6667, 0.0718], ["N", 0.8333, 0.1667, 0.0718], ["Ga", 0.0, 0.5, 0.1152], ["Ga", 0.1667, 0.8333, 0.1152], ["Ga", 0.0, 0.0, 0.1152], ["Ga", 0.1667, 0.3333, 0.1152], ["Ga", 0.3333, 0.6667, 0.1152], ["Ga", 0.3333, 0.1667, 0.1152], ["Ga", 0.5, 0.5, 0.1152], ["Ga", 0.6667, 0.8333, 0.1152], ["Ga", 0.5, 0.0, 0.1152], ["Ga", 0.6667, 0.3333, 0.1152], ["Ga", 0.8333, 0.6667, 0.1152], ["Ga", 0.8333, 0.1667, 0.1152], ["N", 0.1667, 0.6667, 0.1294], ["N", 0.3333, 1.0, 0.1294], ["N", 0.1667, 0.1667, 0.1294], ["N", 0.3333, 0.5, 0.1294], ["N", 0.5, 0.8333, 0.1294], ["N", 0.5, 0.3333, 0.1294], ["N", 0.6667, 0.6667, 0.1294], ["N", 0.8333, 1.0, 0.1294], ["N", 0.6667, 0.1667, 0.1294], ["N", 0.8333, 0.5, 0.1294], ["N", 0.0, 0.8333, 0.1294], ["N", 1.0, 0.3333, 0.1294], ["Ga", 0.1667, 0.6667, 0.1728], ["Ga", 0.3333, 1.0, 0.1728], ["Ga", 0.1667, 0.1667, 0.1728], ["Ga", 0.3333, 0.5, 0.1728], ["Ga", 0.5, 0.8333, 0.1728], ["Ga", 0.5, 0.3333, 0.1728], ["Ga", 0.6667, 0.6667, 0.1728], ["Ga", 0.8333, 1.0, 0.1728], ["Ga", 0.6667, 0.1667, 0.1728], ["Ga", 0.8333, 0.5, 0.1728], ["Ga", 0.0, 0.8333, 0.1728], ["Ga", 1.0, 0.3333, 0.1728], ["N", 0.0, 0.5, 0.1869], ["N", 0.1667, 0.8333, 0.1869], ["N", 0.0, 0.0, 0.1869], ["N", 0.1667, 0.3333, 0.1869], ["N", 0.3333, 0.6667, 0.1869], ["N", 0.3333, 0.1667, 0.1869], ["N", 0.5, 0.5, 0.1869], ["N", 0.6667, 0.8333, 0.1869], ["N", 0.5, 0.0, 0.1869], ["N", 0.6667, 0.3333, 0.1869], ["N", 0.8333, 0.6667, 0.1869], ["N", 0.8333, 0.1667, 0.1869], ["Ga", 0.0, 0.5, 0.2303], ["Ga", 0.1667, 0.8333, 0.2303], ["Ga", 0.0, 0.0, 0.2303], ["Ga", 0.1667, 0.3333, 0.2303], ["Ga", 0.3333, 0.6667, 0.2303], ["Ga", 0.3333, 0.1667, 0.2303], ["Ga", 0.5, 0.5, 0.2303], ["Ga", 0.6667, 0.8333, 0.2303], ["Ga", 0.5, 0.0, 0.2303], ["Ga", 0.6667, 0.3333, 0.2303], ["Ga", 0.8333, 0.6667, 0.2303], ["Ga", 0.8333, 0.1667, 0.2303], ["N", 0.1667, 0.6667, 0.2445], ["N", 0.3333, 1.0, 0.2445], ["N", 0.1667, 0.1667, 0.2445], ["N", 0.3333, 0.5, 0.2445], ["N", 0.5, 0.8333, 0.2445], ["N", 0.5, 0.3333, 0.2445], ["N", 0.6667, 0.6667, 0.2445], ["N", 0.8333, 1.0, 0.2445], ["N", 0.6667, 0.1667, 0.2445], ["N", 0.8333, 0.5, 0.2445], ["N", 0.0, 0.8333, 0.2445], ["N", 1.0, 0.3333, 0.2445], ["H", 0.3333, 1.0, 0.2671], ["H", 0.1667, 0.1667, 0.2671], ["H", 0.3333, 0.5, 0.2671], ["H", 0.5, 0.8333, 0.2671], ["H", 0.6667, 0.6667, 0.2671], ["H", 0.6667, 0.1667, 0.2671], ["H", 0.8333, 0.5, 0.2671], ["H", 0.0, 0.8333, 0.2671], ["H", 1.0, 0.3333, 0.2671], ["La", 0.0657, 0.5699, 0.8739], ["Sc", 0.1919, 0.4962, 0.7376], ["O", 0.9149, 0.6525, 0.7819], ["Sc", 0.6042, 0.2798, 0.746], ["O", 0.4467, 0.7159, 0.8592], ["La", 0.8652, 0.3617, 0.6955], ["O", 0.6917, 0.9713, 0.9002], ["O", 0.335, 0.6421, 0.9602], ["O", 0.9447, 0.2406, 0.8415], ["Sc", 0.3227, 0.331, 0.6881], ["O", 0.9234, 0.6031, 0.9041], ["O", 0.3645, 0.6373, 0.7632], ["Sc", 0.4663, 0.3445, 0.9312], ["O", 0.8819, 0.056, 0.7803], ["O", 0.6347, 0.6287, 0.7142], ["O", 0.8179, 0.634, 0.666], ["O", 0.8463, 0.035, 0.7195], ["O", 0.5519, 0.8367, 0.7178], ["O", 0.8743, 0.3228, 0.8934], ["O", 0.4683, 0.2974, 0.7151], ["O", 0.1952, 0.7053, 0.917], ["Sc", 0.4882, 0.1469, 0.685], ["O", 0.1638, 0.3099, 0.6622], ["O", 0.8125, 0.1686, 0.9574], ["Sc", 0.5098, 0.6755, 0.6869], ["O", 0.4629, 0.9641, 0.9598], ["Sc", 0.4102, 0.5279, 0.8766], ["O", 0.1827, 0.1639, 0.7758], ["O", 0.2833, 0.4072, 0.8393], ["O", 0.8389, 0.5264, 0.843], ["La", 0.8738, 0.7145, 0.7362], ["Sc", 0.6684, 0.8111, 0.8671], ["Sc", 0.3092, 0.2768, 0.8102], ["O", 0.7626, 0.4649, 0.7242], ["Sc", 0.0078, 0.9331, 0.8766], ["O", 0.163, 0.3298, 0.9567], ["Sc", 0.2703, 0.1089, 0.7425], ["O", 0.1987, 0.4624, 0.8934], ["O", 0.4909, 0.4931, 0.6633], ["La", 0.3727, 0.1055, 0.8806], ["O", 0.8623, 0.8475, 0.8407], ["La", 0.6987, 0.5582, 0.8074], ["O", 0.3202, 0.855, 0.7994], ["La", 0.3424, 0.6535, 0.8135], ["O", 0.5733, 0.1154, 0.8616], ["O", 0.6556, 0.3264, 0.6636], ["La", 0.7778, 0.364, 0.9303], ["O", 0.6067, 0.5947, 0.8535], ["La", 0.3847, 0.8721, 0.7453], ["O", 0.4301, 0.1144, 0.7647], ["Sc", 0.9034, 0.038, 0.8236], ["O", 0.6816, 0.841, 0.9574], ["Sc", 0.1514, 0.1444, 0.934], ["O", 0.1615, 0.6458, 0.7212], ["O", 0.3234, 0.1923, 0.9598], ["O", 0.0312, 0.317, 0.7173], ["O", 0.1595, 0.829, 0.6616], ["La", 0.5311, 0.0829, 0.8101], ["Sc", 0.1729, 0.5018, 0.9378], ["Sc", 0.6835, 0.6699, 0.9354], ["Sc", 0.7141, 0.9183, 0.7547], ["O", 0.3473, 0.6709, 0.6624], ["O", 0.3248, 0.158, 0.663], ["La", 0.1008, 0.8129, 0.8124], ["Sc", 0.7555, 0.1351, 0.8713], ["O", 0.4713, 0.4343, 0.7833], ["Sc", 0.1132, 0.2686, 0.8689], ["O", 0.0855, 0.9122, 0.7315], ["O", 0.6431, 0.1631, 0.7154], ["O", 0.1129, 0.8335, 0.861], ["Sc", 0.6549, 0.492, 0.687], ["O", 0.1359, 0.959, 0.9144], ["O", 0.352, 0.495, 0.7153], ["O", 0.8154, 0.79, 0.8982], ["O", 0.3151, 0.2834, 0.8994], ["O", 0.8391, 0.1622, 0.6642], ["O", 0.3299, 0.0025, 0.7099], ["O", 0.5234, 0.6546, 0.9098], ["Sc", 0.8315, 0.0243, 0.9347], ["O", 0.5838, 0.9593, 0.774], ["Sc", 0.6723, 0.9973, 0.689], ["O", 0.6996, 0.3193, 0.7867], ["Sc", 0.1826, 0.6752, 0.6779], ["O", 0.5247, 0.0104, 0.6628], ["O", 0.3888, 0.1767, 0.8304], ["Sc", 0.501, 0.5724, 0.7505], ["O", 0.9882, 0.0212, 0.96], ["O", 0.8695, 0.6903, 0.9582], ["O", 0.0846, 0.3743, 0.7734], ["O", 0.1657, 0.1697, 0.713], ["La", 0.4565, 0.8261, 0.9248], ["Sc", 0.1545, 0.9749, 0.6869], ["O", 0.0213, 0.5095, 0.661], ["Sc", 0.0305, 0.1845, 0.7526], ["O", 0.6565, 0.8376, 0.6631], ["Sc", 0.0492, 0.7547, 0.9301], ["O", 0.7152, 0.9803, 0.8404], ["O", 0.5323, 0.2175, 0.9186], ["O", 0.0058, 0.5021, 0.9581], ["O", 0.9999, 0.1136, 0.9015], ["O", 0.5522, 0.5013, 0.9623], ["O", 0.6896, 0.7275, 0.7691], ["La", 0.9274, 0.3989, 0.8039], ["O", 0.6527, 0.4917, 0.9106], ["Sc", 0.0013, 0.1533, 0.6862], ["Sc", 0.7715, 0.6004, 0.8771], ["O", 0.0985, 0.1026, 0.8457], ["O", 0.009, 0.9983, 0.6635], ["O", 0.1165, 0.6011, 0.8226]]}, "structure_after_r2scan": {"lattice_angstrom": [[9.567, 5.524, 0.0], [-9.567, 5.524, 0.0], [0.0, 0.0, 45.102]], "sites_fractional": [["Ga", 0.0006, 0.501, 0.62], ["Ga", 0.1655, 0.8354, 0.6202], ["Ga", 0.9989, 0.9987, 0.6222], ["Ga", 0.1652, 0.3317, 0.6216], ["Ga", 0.3372, 0.6679, 0.6209], ["Ga", 0.3301, 0.1667, 0.6212], ["Ga", 0.4985, 0.5005, 0.6214], ["Ga", 0.667, 0.8344, 0.6227], ["Ga", 0.5016, 0.9996, 0.6219], ["Ga", 0.6666, 0.3344, 0.6218], ["Ga", 0.8331, 0.6656, 0.6252], ["Ga", 0.8327, 0.1669, 0.622], ["N", 0.1696, 0.6692, 0.6074], ["N", 0.335, 0.0015, 0.6077], ["N", 0.1644, 0.1648, 0.607], ["N", 0.3318, 0.499, 0.6075], ["N", 0.5017, 0.8346, 0.6073], ["N", 0.4989, 0.3338, 0.6078], ["N", 0.6672, 0.6675, 0.6087], ["N", 0.8331, 0.0004, 0.6082], ["N", 0.6677, 0.1683, 0.6077], ["N", 0.833, 0.5008, 0.6079], ["N", 0.9961, 0.8311, 0.608], ["N", 0.9992, 0.3326, 0.6076], ["Ga", 0.1675, 0.6672, 0.5643], ["Ga", 0.3341, 0.0005, 0.5645], ["Ga", 0.1662, 0.1662, 0.5643], ["Ga", 0.3331, 0.4996, 0.5644], ["Ga", 0.5007, 0.8338, 0.5644], ["Ga", 0.4999, 0.3335, 0.5646], ["Ga", 0.6675, 0.6672, 0.5653], ["Ga", 0.8333, 0.9999, 0.5649], ["Ga", 0.6671, 0.1671, 0.5647], ["Ga", 0.8329, 0.5007, 0.5648], ["Ga", 0.9984, 0.8325, 0.5649], ["Ga", 0.9998, 0.3328, 0.5645], ["N", 0.0, 0.5, 0.5503], ["N", 0.1667, 0.8333, 0.5503], ["N", 0.0, 0.0, 0.5503], ["N", 0.1667, 0.3333, 0.5503], ["N", 0.3333, 0.6667, 0.5503], ["N", 0.3333, 0.1667, 0.5503], ["N", 0.5, 0.5, 0.5503], ["N", 0.6667, 0.8333, 0.5503], ["N", 0.5, 0.0, 0.5503], ["N", 0.6667, 0.3333, 0.5503], ["N", 0.8333, 0.6667, 0.5503], ["N", 0.8333, 0.1667, 0.5503], ["Ga", 0.0, 0.5, 0.5069], ["Ga", 0.1667, 0.8333, 0.5069], ["Ga", 0.0, 0.0, 0.5069], ["Ga", 0.1667, 0.3333, 0.5069], ["Ga", 0.3333, 0.6667, 0.5069], ["Ga", 0.3333, 0.1667, 0.5069], ["Ga", 0.5, 0.5, 0.5069], ["Ga", 0.6667, 0.8333, 0.5069], ["Ga", 0.5, 0.0, 0.5069], ["Ga", 0.6667, 0.3333, 0.5069], ["Ga", 0.8333, 0.6667, 0.5069], ["Ga", 0.8333, 0.1667, 0.5069], ["N", 0.1667, 0.6667, 0.4927], ["N", 0.3333, 1.0, 0.4927], ["N", 0.1667, 0.1667, 0.4927], ["N", 0.3333, 0.5, 0.4927], ["N", 0.5, 0.8333, 0.4927], ["N", 0.5, 0.3333, 0.4927], ["N", 0.6667, 0.6667, 0.4927], ["N", 0.8333, 1.0, 0.4927], ["N", 0.6667, 0.1667, 0.4927], ["N", 0.8333, 0.5, 0.4927], ["N", 0.0, 0.8333, 0.4927], ["N", 1.0, 0.3333, 0.4927], ["Ga", 0.1667, 0.6667, 0.4493], ["Ga", 0.3333, 1.0, 0.4493], ["Ga", 0.1667, 0.1667, 0.4493], ["Ga", 0.3333, 0.5, 0.4493], ["Ga", 0.5, 0.8333, 0.4493], ["Ga", 0.5, 0.3333, 0.4493], ["Ga", 0.6667, 0.6667, 0.4493], ["Ga", 0.8333, 1.0, 0.4493], ["Ga", 0.6667, 0.1667, 0.4493], ["Ga", 0.8333, 0.5, 0.4493], ["Ga", 0.0, 0.8333, 0.4493], ["Ga", 1.0, 0.3333, 0.4493], ["N", 0.0, 0.5, 0.4352], ["N", 0.1667, 0.8333, 0.4352], ["N", 0.0, 0.0, 0.4352], ["N", 0.1667, 0.3333, 0.4352], ["N", 0.3333, 0.6667, 0.4352], ["N", 0.3333, 0.1667, 0.4352], ["N", 0.5, 0.5, 0.4352], ["N", 0.6667, 0.8333, 0.4352], ["N", 0.5, 0.0, 0.4352], ["N", 0.6667, 0.3333, 0.4352], ["N", 0.8333, 0.6667, 0.4352], ["N", 0.8333, 0.1667, 0.4352], ["Ga", 0.0, 0.5, 0.3918], ["Ga", 0.1667, 0.8333, 0.3918], ["Ga", 0.0, 0.0, 0.3918], ["Ga", 0.1667, 0.3333, 0.3918], ["Ga", 0.3333, 0.6667, 0.3918], ["Ga", 0.3333, 0.1667, 0.3918], ["Ga", 0.5, 0.5, 0.3918], ["Ga", 0.6667, 0.8333, 0.3918], ["Ga", 0.5, 0.0, 0.3918], ["Ga", 0.6667, 0.3333, 0.3918], ["Ga", 0.8333, 0.6667, 0.3918], ["Ga", 0.8333, 0.1667, 0.3918], ["N", 0.1667, 0.6667, 0.3776], ["N", 0.3333, 1.0, 0.3776], ["N", 0.1667, 0.1667, 0.3776], ["N", 0.3333, 0.5, 0.3776], ["N", 0.5, 0.8333, 0.3776], ["N", 0.5, 0.3333, 0.3776], ["N", 0.6667, 0.6667, 0.3776], ["N", 0.8333, 1.0, 0.3776], ["N", 0.6667, 0.1667, 0.3776], ["N", 0.8333, 0.5, 0.3776], ["N", 0.0, 0.8333, 0.3776], ["N", 1.0, 0.3333, 0.3776], ["H", 0.3333, 1.0, 0.355], ["H", 0.1667, 0.1667, 0.355], ["H", 0.3333, 0.5, 0.355], ["H", 0.5, 0.8333, 0.355], ["H", 0.6667, 0.6667, 0.355], ["H", 0.6667, 0.1667, 0.355], ["H", 0.8333, 0.5, 0.355], ["H", 0.0, 0.8333, 0.355], ["H", 1.0, 0.3333, 0.355], ["Ga", 0.9989, 0.4967, 0.9983], ["Ga", 0.1696, 0.8351, 0.008], ["Ga", 0.9972, 0.0034, 0.9997], ["Ga", 0.1671, 0.3301, 0.9982], ["Ga", 0.3373, 0.6635, 0.0009], ["Ga", 0.3304, 0.1667, 0.9991], ["Ga", 0.503, 0.5003, 0.0003], ["Ga", 0.6686, 0.8346, 0.9984], ["Ga", 0.498, 0.9969, 0.9993], ["Ga", 0.6642, 0.333, 0.0082], ["Ga", 0.8361, 0.6696, 0.9978], ["Ga", 0.8334, 0.1676, 0.9975], ["N", 0.1663, 0.6648, 0.014], ["N", 0.3346, 0.0035, 0.015], ["N", 0.1654, 0.1657, 0.0145], ["N", 0.3342, 0.4947, 0.0146], ["N", 0.5018, 0.8318, 0.0145], ["N", 0.4967, 0.3303, 0.0155], ["N", 0.6714, 0.6695, 0.0139], ["N", 0.8307, 0.0018, 0.0142], ["N", 0.6661, 0.1657, 0.0141], ["N", 0.8346, 0.5016, 0.0135], ["N", 0.0011, 0.8359, 0.0141], ["N", 0.0, 0.3327, 0.0134], ["Ga", 0.1669, 0.6645, 0.058], ["Ga", 0.3355, 0.0028, 0.0583], ["Ga", 0.1662, 0.1671, 0.0571], ["Ga", 0.3329, 0.4981, 0.0573], ["Ga", 0.5011, 0.8329, 0.0572], ["Ga", 0.4975, 0.3331, 0.0586], ["Ga", 0.6673, 0.6679, 0.0569], ["Ga", 0.8323, 0.0001, 0.0569], ["Ga", 0.6673, 0.1645, 0.0578], ["Ga", 0.8357, 0.5025, 0.0578], ["Ga", 0.9982, 0.8343, 0.0579], ["Ga", 0.0001, 0.3323, 0.0565], ["N", 0.0, 0.5, 0.0718], ["N", 0.1667, 0.8333, 0.0718], ["N", 0.0, 0.0, 0.0718], ["N", 0.1667, 0.3333, 0.0718], ["N", 0.3333, 0.6667, 0.0718], ["N", 0.3333, 0.1667, 0.0718], ["N", 0.5, 0.5, 0.0718], ["N", 0.6667, 0.8333, 0.0718], ["N", 0.5, 0.0, 0.0718], ["N", 0.6667, 0.3333, 0.0718], ["N", 0.8333, 0.6667, 0.0718], ["N", 0.8333, 0.1667, 0.0718], ["Ga", 0.0, 0.5, 0.1152], ["Ga", 0.1667, 0.8333, 0.1152], ["Ga", 0.0, 0.0, 0.1152], ["Ga", 0.1667, 0.3333, 0.1152], ["Ga", 0.3333, 0.6667, 0.1152], ["Ga", 0.3333, 0.1667, 0.1152], ["Ga", 0.5, 0.5, 0.1152], ["Ga", 0.6667, 0.8333, 0.1152], ["Ga", 0.5, 0.0, 0.1152], ["Ga", 0.6667, 0.3333, 0.1152], ["Ga", 0.8333, 0.6667, 0.1152], ["Ga", 0.8333, 0.1667, 0.1152], ["N", 0.1667, 0.6667, 0.1294], ["N", 0.3333, 1.0, 0.1294], ["N", 0.1667, 0.1667, 0.1294], ["N", 0.3333, 0.5, 0.1294], ["N", 0.5, 0.8333, 0.1294], ["N", 0.5, 0.3333, 0.1294], ["N", 0.6667, 0.6667, 0.1294], ["N", 0.8333, 1.0, 0.1294], ["N", 0.6667, 0.1667, 0.1294], ["N", 0.8333, 0.5, 0.1294], ["N", 0.0, 0.8333, 0.1294], ["N", 1.0, 0.3333, 0.1294], ["Ga", 0.1667, 0.6667, 0.1728], ["Ga", 0.3333, 1.0, 0.1728], ["Ga", 0.1667, 0.1667, 0.1728], ["Ga", 0.3333, 0.5, 0.1728], ["Ga", 0.5, 0.8333, 0.1728], ["Ga", 0.5, 0.3333, 0.1728], ["Ga", 0.6667, 0.6667, 0.1728], ["Ga", 0.8333, 1.0, 0.1728], ["Ga", 0.6667, 0.1667, 0.1728], ["Ga", 0.8333, 0.5, 0.1728], ["Ga", 0.0, 0.8333, 0.1728], ["Ga", 1.0, 0.3333, 0.1728], ["N", 0.0, 0.5, 0.1869], ["N", 0.1667, 0.8333, 0.1869], ["N", 0.0, 0.0, 0.1869], ["N", 0.1667, 0.3333, 0.1869], ["N", 0.3333, 0.6667, 0.1869], ["N", 0.3333, 0.1667, 0.1869], ["N", 0.5, 0.5, 0.1869], ["N", 0.6667, 0.8333, 0.1869], ["N", 0.5, 0.0, 0.1869], ["N", 0.6667, 0.3333, 0.1869], ["N", 0.8333, 0.6667, 0.1869], ["N", 0.8333, 0.1667, 0.1869], ["Ga", 0.0, 0.5, 0.2303], ["Ga", 0.1667, 0.8333, 0.2303], ["Ga", 0.0, 0.0, 0.2303], ["Ga", 0.1667, 0.3333, 0.2303], ["Ga", 0.3333, 0.6667, 0.2303], ["Ga", 0.3333, 0.1667, 0.2303], ["Ga", 0.5, 0.5, 0.2303], ["Ga", 0.6667, 0.8333, 0.2303], ["Ga", 0.5, 0.0, 0.2303], ["Ga", 0.6667, 0.3333, 0.2303], ["Ga", 0.8333, 0.6667, 0.2303], ["Ga", 0.8333, 0.1667, 0.2303], ["N", 0.1667, 0.6667, 0.2445], ["N", 0.3333, 1.0, 0.2445], ["N", 0.1667, 0.1667, 0.2445], ["N", 0.3333, 0.5, 0.2445], ["N", 0.5, 0.8333, 0.2445], ["N", 0.5, 0.3333, 0.2445], ["N", 0.6667, 0.6667, 0.2445], ["N", 0.8333, 1.0, 0.2445], ["N", 0.6667, 0.1667, 0.2445], ["N", 0.8333, 0.5, 0.2445], ["N", 0.0, 0.8333, 0.2445], ["N", 1.0, 0.3333, 0.2445], ["H", 0.3333, 1.0, 0.2671], ["H", 0.1667, 0.1667, 0.2671], ["H", 0.3333, 0.5, 0.2671], ["H", 0.5, 0.8333, 0.2671], ["H", 0.6667, 0.6667, 0.2671], ["H", 0.6667, 0.1667, 0.2671], ["H", 0.8333, 0.5, 0.2671], ["H", 0.0, 0.8333, 0.2671], ["H", 1.0, 0.3333, 0.2671], ["La", 0.1412, 0.6326, 0.8723], ["Sc", 0.1827, 0.4986, 0.7398], ["O", 0.905, 0.6516, 0.7814], ["Sc", 0.6059, 0.2949, 0.7433], ["O", 0.395, 0.6857, 0.8634], ["La", 0.8649, 0.3647, 0.6951], ["O", 0.6752, 0.9478, 0.9005], ["O", 0.3334, 0.6336, 0.9616], ["O", 0.8815, 0.189, 0.8361], ["Sc", 0.3202, 0.3372, 0.6884], ["O", 0.9429, 0.6045, 0.8992], ["O", 0.3524, 0.6365, 0.7663], ["Sc", 0.4772, 0.3329, 0.9307], ["O", 0.8732, 0.0291, 0.7791], ["O", 0.6274, 0.6319, 0.7147], ["O", 0.8154, 0.6427, 0.6652], ["O", 0.8376, 0.0404, 0.7195], ["O", 0.5429, 0.8414, 0.7181], ["O", 0.8605, 0.2534, 0.8904], ["O", 0.4755, 0.3141, 0.712], ["O", 0.206, 0.7191, 0.9208], ["Sc", 0.4864, 0.1547, 0.6842], ["O", 0.1611, 0.3124, 0.6619], ["O", 0.8116, 0.1652, 0.9571], ["Sc", 0.504, 0.6789, 0.6877], ["O", 0.4695, 0.9734, 0.9609], ["Sc", 0.3673, 0.4868, 0.8778], ["O", 0.1733, 0.1721, 0.7751], ["O", 0.2377, 0.3743, 0.8434], ["O", 0.8124, 0.4986, 0.8415], ["La", 0.8648, 0.7184, 0.7366], ["Sc", 0.6277, 0.765, 0.8734], ["Sc", 0.2932, 0.2891, 0.81], ["O", 0.7657, 0.4758, 0.7222], ["Sc", 0.9982, 0.9235, 0.8765], ["O", 0.1599, 0.3251, 0.9575], ["Sc", 0.2538, 0.1062, 0.7431], ["O", 0.1709, 0.4459, 0.8957], ["O", 0.4871, 0.4993, 0.663], ["La", 0.3544, 0.0922, 0.8781], ["O", 0.8749, 0.811, 0.8371], ["La", 0.6898, 0.5656, 0.8082], ["O", 0.3123, 0.8852, 0.7951], ["La", 0.4029, 0.7456, 0.8127], ["O", 0.5261, 0.058, 0.8565], ["O", 0.6558, 0.3326, 0.663], ["La", 0.7857, 0.3423, 0.9241], ["O", 0.5868, 0.5762, 0.8553], ["La", 0.371, 0.8774, 0.7437], ["O", 0.4301, 0.1322, 0.7613], ["Sc", 0.8697, 0.9959, 0.8223], ["O", 0.6793, 0.834, 0.9573], ["Sc", 0.1524, 0.1425, 0.9337], ["O", 0.1609, 0.6503, 0.7212], ["O", 0.3259, 0.1847, 0.9593], ["O", 0.032, 0.3201, 0.7166], ["O", 0.1606, 0.8335, 0.6613], ["La", 0.5215, 0.1176, 0.8062], ["Sc", 0.1675, 0.4951, 0.9391], ["Sc", 0.6791, 0.6579, 0.9353], ["Sc", 0.6989, 0.9158, 0.7544], ["O", 0.343, 0.6726, 0.6622], ["O", 0.3222, 0.1621, 0.6624], ["La", 0.0864, 0.8181, 0.8111], ["Sc", 0.7104, 0.0833, 0.8667], ["O", 0.4594, 0.4387, 0.7846], ["Sc", 0.0438, 0.2461, 0.8689], ["O", 0.0833, 0.9111, 0.7321], ["O", 0.6406, 0.1692, 0.7147], ["O", 0.1448, 0.8626, 0.8607], ["Sc", 0.653, 0.4993, 0.6864], ["O", 0.1256, 0.9516, 0.9147], ["O", 0.3434, 0.4986, 0.7163], ["O", 0.8046, 0.7751, 0.8971], ["O", 0.3237, 0.2867, 0.9015], ["O", 0.8364, 0.1641, 0.6639], ["O", 0.327, 0.0118, 0.7092], ["O", 0.5132, 0.637, 0.9098], ["Sc", 0.8295, 0.0212, 0.9335], ["O", 0.5669, 0.9464, 0.7778], ["Sc", 0.6684, 0.0018, 0.6888], ["O", 0.6982, 0.3332, 0.7841], ["Sc", 0.1791, 0.6772, 0.6778], ["O", 0.5216, 0.0155, 0.6624], ["O", 0.3751, 0.1887, 0.8301], ["Sc", 0.4878, 0.5732, 0.7517], ["O", 0.986, 0.021, 0.96], ["O", 0.8698, 0.6904, 0.958], ["O", 0.0569, 0.3657, 0.7729], ["O", 0.1635, 0.1675, 0.7117], ["La", 0.4564, 0.8228, 0.9284], ["Sc", 0.1526, 0.9797, 0.6864], ["O", 0.0182, 0.5136, 0.6606], ["Sc", 0.0133, 0.1829, 0.7533], ["O", 0.6513, 0.8397, 0.6634], ["Sc", 0.0414, 0.747, 0.9297], ["O", 0.6751, 0.9088, 0.8404], ["O", 0.541, 0.2078, 0.9145], ["O", 0.999, 0.4959, 0.9576], ["O", 0.9944, 0.1, 0.9029], ["O", 0.5511, 0.492, 0.9623], ["O", 0.6731, 0.7286, 0.77], ["La", 0.9236, 0.4136, 0.8063], ["O", 0.6673, 0.4859, 0.9121], ["Sc", 0.9989, 0.1565, 0.6862], ["Sc", 0.7731, 0.5878, 0.8761], ["O", 0.0506, 0.0822, 0.8473], ["O", 0.0062, 0.0014, 0.6631], ["O", 0.1292, 0.6258, 0.8211]]}, "definitions": "The barrier for holes is the channel's valence edge less the insulator's, and that for electrons is the insulator's conduction edge less the channel's. By our own rule, the glass's valence edge passes over one filled level for every 20 anions, which in oxides usually puts it 0.2 to 0.7 eV under the highest, and with nitrogen can put it further. Its conduction edge passes over up to as many empty levels that are spread over fewer than ten atoms.", "run_times": ["r²SCAN and HSE06 on the channel's crystal (4 atoms): 11 s on 16 vCPUs (Intel Xeon).", "melt, quench and vibrations of the glass with PET-MAD, 6 runs (100 atoms): 1,862 to 2,457 s each on 4 vCPUs (AMD EPYC).", "r²SCAN relaxation of the glass in the DFT code, 6 runs (100 atoms): 125 to 607 s each on 16 vCPUs (AMD EPYC, Intel Xeon).", "levels of the glass in the DFT code, once with HSE06 and twice with dielectric-dependent PBE0, 6 runs (100 atoms): 281 to 528 s each on 16 vCPUs (AMD EPYC).", "melt and quench of the insulator on the channel with PET-MAD, 10 runs (277 atoms): 1,142 to 1,616 s each on 16 vCPUs (AMD EPYC).", "r²SCAN relaxation of the stack in the DFT code, 10 runs (367 atoms): 373 to 1,009 s each on 16 vCPUs (AMD EPYC, Intel Xeon)."]}